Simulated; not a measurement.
{"formula": "HfPdAs", "space_group": "I4/mmm", "property": "plasma frequency and Fermi velocity", "method": {"name": "r²SCAN", "program": "The DFT code and BoltzTraP2 26.3.1", "known_error": "In our tests on 28 metals, its plasma frequencies missed the measured ones by 13% in the median and were mostly too high, most of all in the magnets Fe and FeSn, at 1.7 and 2.6 times the measured."}, "notes": ["BoltzTraP2 interpolated the bands from 1183 irreducible k-points. The sums over the Fermi surface are at 300 K, without spin–orbit coupling. The plasma frequency is Drude's, unscreened. All electrons are taken to have one mean free path λ, which isn't calculated. Correlations that make electrons heavier are left out."], "caution": "The crystal's structure or ground state is in some doubt; see the notes after the results.", "values": {"plasma_frequency_eV": 3.55, "rms_fermi_velocity_1e5_m_per_s": 4.8, "resistivity_times_mean_free_path_1e-16_ohm_m2": 19.7, "lowest_plasma_frequency_eV": 3.44, "highest_plasma_frequency_eV": 3.75, "resistivity_times_mean_free_path_along_best_axis_1e-16_ohm_m2": 17.3, "resistivity_times_mean_free_path_along_worst_axis_1e-16_ohm_m2": 21.2}, "structure": {"cell": {"a": 3.866, "c": 13.723}, "sites": [["Hf", "4e", 0, 0, 0.1678], ["Pd", "4c", 0, 0.5, 0], ["As", "4e", 0, 0, 0.3617]], "relaxed_in": "r²SCAN", "starting_structure": "a calculated one from the Alexandria database"}, "ground_state": {"method": "r²SCAN", "program": "dft", "energy_above_hull_meV_per_atom": 107, "magnetic_order": "none"}, "notes_on_the_results": {"notes": ["The plasma frequency is 3.44 eV in the ab plane and 3.75 along c, with a root mean square of 3.55. On their own k-mesh, these sums have 0.36 states per eV and atom at the Fermi level.", "The resistivity times λ is 21.2 × 10⁻¹⁶ Ω m² in the ab plane and 17.3 along c, with a harmonic mean of 19.7.", "The remaining notes are on the crystal's structure and ground state.", "Another structure of this formula, one built by analogy with a form of HfNiAs, in space group Pnma, lies 11 meV per atom below the crystal."]}, "run_times": {"this_property": ["r²SCAN single point with band energies, 5 runs (6 atoms, 400 k-points): from 23 s (bands at 87 k-points) to 51 s (bands at 320 k-points) on 4 vCPUs (Intel Xeon), summing to 3.1 min.", "r²SCAN single point with band energies, 2 runs (6 atoms, 400 k-points): 6 s (bands at 525 k-points) and 21 s (bands at 1,183 k-points) on 16 vCPUs.", "BoltzTraP2, band interpolation and Boltzmann transport, 4 runs (6 atoms, 6 bands): from 4 s (87 irreducible k-points) to 10 s (1,183 irreducible k-points) on 4 vCPUs (AMD EPYC), summing to 22 s.", "Together these used 21 vCPU-minutes."]}}